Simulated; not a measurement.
{"property": "adsorption energy", "adsorbate": "SiMe3(NMe2)", "adsorbate_name": "(dimethylamino)trimethylsilane", "adsorbate_formula": "C5H15NSi", "surface": "bare NiO(100)", "series": ["Adsorption of SiMe3(NMe2) on bare oxides, changing the oxide"], "definition": "The energy of the slab with one adsorbate, less those of the relaxed clean slab and the free adsorbate, so that a negative one means binding. It has no zero-point, thermal or spin–orbit term.", "method": "Plane-wave PAW DFT, with a dipole correction and Gaussian smearing of 0.01 eV, extrapolated to none. r²SCAN+rVV10 relaxed the slabs at a cutoff of 570 eV with the Γ point. rev-vdW-DF2, RPBE-D3 and HSE06-D3 are self-consistent single points on those structures, at 510 eV. D3 is the dftd3 library's, with zero damping for RPBE and Becke–Johnson damping for HSE06. The free adsorbate is in a box, at Γ, relaxed from a conformer that the learned potential OrbMol chose. The DFT code's cutoffs are the middle of a smooth edge, and its single points have its search for lower electronic states. Its runs with the adsorbate are spin-polarised, with a free moment.", "slab": "The slab was cut from the bulk crystal, with 3 planes, of which the lowest is held. Its (111) planes of Ni have opposed moments, and the lattice is cubic, at that state's relaxed volume. Its back is bare and relaxed. Its cell has 48 Ni and 48 O, and one adsorbate on one side, which is 0.73 per nm².", "search": "The learned potential PET-MAD with D3, the learned potential PET-OMat with D3 and another learned potential proposed poses from 320 starts and 96 further moves. DFT took a few steps in 10 trials, and went on to relax 5. The search was for the whole molecule, and didn't look for its reactions, whose products may lie much lower. Starts were put in contact, so a barrier may lie between the gas and a structure here.", "known_errors": "Against 25 measured energies of small molecules on bare MgO, TiO₂ and ZnO, r²SCAN+rVV10 passed our check. It missed them by 0.12 eV on average (20% of their mean), always binding too strongly, and changes between like cases by 0.08 eV (23%). The other methods' errors in the energies were 9% in rev-vdW-DF2, 17% in RPBE-D3, 24% in HSE06-D3 and 19% in ωB97M-V. None of those adsorbates had Si, so this case counts as unchecked. In 76 adsorptions of molecules on silicon and, less often, its oxide and nitride, mostly weak ones, the mean differences from our values corrected to CCSD(T) were 8% (0.05 eV) for r²SCAN+rVV10, 10% for rev-vdW-DF2, 12% for ωB97M-V, 15% for RPBE-D3 and 17% for HSE06-D3. In 70 random cases, two searches that were at least as thorough as this one differed by over 0.05 eV in five (by up to 1.2 eV, or about 50%), and in a sixth only one of them found a minimum with the molecule whole. So a lower structure is missed in a few per cent or more. In 25 cases, 1.3 to 2 times the area moved the energy by 0.02 eV on average (1%), and 0.19 at most. In 27 cases on nine crystalline faces, a slab half as thick again moved it by 0.01 eV on average (1%) and 0.08 at most, but on rutile TiO₂(110) the thickness moved it by up to 0.3 eV (12%).", "notes": ["No Hubbard U is applied to Ni."], "adsorption_energy_eV": {"r²SCAN+rVV10": -1.45, "rev-vdW-DF2": -1.18, "RPBE-D3": -1.36, "HSE06-D3": -1.3}, "agreement": "The 4 functionals agree on the sign. They span 0.27 eV, or 19% of r²SCAN+rVV10's value.", "log10_of_the_desorption_rate_per_s": {"about": "Only an estimate, which takes the binding energy for the barrier. Its prefactor of 1e16 per second is assumed, and could be off by two or three powers of ten. Each 0.1 eV of error in the energy is about another, and r²SCAN+rVV10 mostly binds too strongly, so the true rate is probably higher, and may lie outside the range. A reaction may come first.", "150 °C": {"r²SCAN+rVV10": -1, "range_over_the_functionals": [-1, 2]}, "300 °C": {"r²SCAN+rVV10": 3, "range_over_the_functionals": [3, 6]}}, "in_r²SCAN+rVV10": {"geometry": {"about": "A bond here is a distance within 0.4 Å of the sum of two covalent radii, or 0.3 Å with H.", "binding": "Its N is bonded to 1 Ni of the surface.", "bonds_to_the_surface": {"adsorbate N (which had bonds to 2 C and 1 Si) to surface Ni (which had bonds to 5 O)": {"ang": [2.2], "bond_index_ICOBI": [0.23]}}, "height_of_its_lowest_N_over_the_outermost_Ni_and_O_ang": 2.36, "its_most_changed_bonds_free_and_adsorbed_ang": {"Si–N": [[1.735, 1.796]], "C–N": [[1.449, 1.476], [1.449, 1.476]]}, "angles_free_and_adsorbed_deg": {"at its bonded N": [[111.6, 120.0, 120.1], [107.5, 111.4, 111.4]]}, "largest_move_in_the_slab_but_for_H_ang": {"Ni": 0.19}, "shortest_distance_to_its_periodic_images_ang": 6.45}, "parts_of_the_energy_eV": {"straining_the_slab": 0.18, "straining_the_adsorbate": 0.29, "between_its_periodic_images_without_the_slab": 0.0, "joining_the_two_in_those_shapes": -1.92}, "rVV10's_term_within_the_whole_eV": -0.66, "bader_charges_e": {"net_on_the_adsorbate's_atoms": 0.09, "at_its_closest_bonds_before_and_after": {"adsorbate N (which had bonds to 2 C and 1 Si)": [-1.51, -1.42], "surface Ni (which had bonds to 5 O)": [1.25, 1.25]}}, "dipole_of_the_free_adsorbate_debye": 0.21, "shift_of_the_vacuum_level_on_adsorption_eV": -0.74, "moments_muB": {"free_adsorbate": 0.0, "clean_slab": 0.0, "slab_with_the_adsorbate": 0.0, "of_which_on_the_adsorbate_by_hirshfeld": -0.03, "sum_of_the_slab's_atoms'_sizes_clean_and_covered": [77.9, 77.9]}, "other_relaxed_structures": [{"binding": "Its H is near enough to the surface's Ni for a long or partial bond.", "closest_bonds": ["adsorbate H (which had bonds to 1 C) to surface Ni (which had bonds to 5 O), 2.07 Å"], "energy_from_the_same_zero_eV": -0.86}], "structure": {"about": "In Å, from the slab's nearest atom, with z along the outward normal.", "cell_ang": [[11.737, 0.0, 0.0], [0.0, 11.737, 0.0], [0.0, 0.0, 25.0]], "adsorbate": ["Si -2.00 -0.92 3.19", "C -2.49 -2.68 2.76", "H -1.69 -3.22 2.24", "H -2.75 -3.25 3.66", "H -3.39 -2.70 2.13", "C -0.25 -0.43 2.76", "H 0.32 -0.17 3.66", "H -0.23 0.46 2.13", "H 0.30 -1.23 2.25", "C -2.20 -0.73 5.05", "H -1.96 0.28 5.40", "H -1.51 -1.42 5.55", "H -3.21 -0.97 5.40", "C -4.54 -0.08 2.73", "N -3.13 0.20 2.37", "C -2.85 1.61 2.73", "H -4.81 -1.09 2.45", "H -5.19 0.62 2.19", "H -4.72 0.07 3.80", "H -3.00 1.78 3.81", "H -3.56 2.26 2.20", "H -1.84 1.88 2.45"], "nearest_atoms_of_the_slab": ["Ni 0.00 0.00 0.00", "Ni -2.93 -2.93 0.00", "Ni -2.95 0.02 0.18", "Ni -5.87 0.00 -0.02", "Ni -2.94 2.94 -0.02", "O -4.43 1.50 -0.02", "O -4.42 -1.48 0.00", "O -1.45 1.49 0.01", "O -1.46 -4.41 0.01", "O 1.48 -1.47 0.01", "O -1.45 -1.48 0.02", "Ni 0.00 -2.94 -0.02", "O 1.48 1.47 0.01", "O -4.40 -4.40 0.01", "O -7.34 1.47 0.02", "O -4.40 4.41 0.02", "Ni -5.87 -2.93 -0.01", "Ni 0.00 2.94 -0.01", "Ni -5.88 2.95 -0.02", "O -7.34 -1.46 0.02", "O -1.46 4.41 0.02", "Ni 2.93 0.00 -0.01", "Ni -2.94 -5.86 -0.01", "Ni 0.00 -5.87 -0.01", "Ni 2.93 -2.93 -0.01"]}}, "orbital_levels_from_the_vacuum_eV": {"about": "A thin slab's edges differ from a thick crystal's, and may be those of either face. An empty level within 1.2 eV of the vacuum is left out.", "r²SCAN+rVV10": {"clean_slab_over_the_whole_zone": {"highest_filled": -4.78, "lowest_empty": -2.9}, "free_adsorbate": {"highest_filled": -4.97}, "with_the_adsorbate_on_the_mesh": {"highest_filled": -4.03, "lowest_empty": -2.18, "shares_of_those_on_the_adsorbate": [0.0, 0.02]}}, "HSE06": {"clean_slab_over_the_whole_zone": {"highest_filled": -5.59, "lowest_empty": -2.0}, "free_adsorbate": {"highest_filled": -5.67}, "with_the_adsorbate_on_the_mesh": {"highest_filled": -4.93, "lowest_empty": -1.36, "shares_of_those_on_the_adsorbate": [0.0, 0.14]}}}, "runs_below": "They are those on the slab with its adsorbate, and any that ran out of memory. The references' had like inputs, and are left out with their warnings. The first steps were stopped after six on purpose, which the DFT code can call a failure.", "run_times": ["relaxations with a learned potential, and not DFT (118 atoms): 27 s on one shared H100.", "search for poses with the learned potential PET-MAD-S 1.6.0 and D3 (118 atoms): 1,107 s on 16 vCPUs (Intel Xeon).", "search for poses with the learned potential PET-OMat-S 1.0.0 and D3 (118 atoms): 836 s on 16 vCPUs (Intel Xeon).", "r²SCAN+rVV10 first steps from several poses in the DFT code, 3 runs (118 atoms): 938 to 1,863 s each on 8 vCPUs (AMD EPYC, Intel Xeon).", "r²SCAN+rVV10 relaxation, 4 runs (118 atoms): 230 to 1,248 s each on 8 vCPUs (Intel Xeon).", "r²SCAN+rVV10 single point, 2 runs (118 atoms): 294 to 954 s each on 8 vCPUs (AMD EPYC, Intel Xeon).", "rev-vdW-DF2 and RPBE single points (118 atoms): 368 s on 8 vCPUs (AMD EPYC).", "run in the DFT code that needed more memory: 1,153 s on 8 vCPUs (Intel Xeon).", "HSE06 single point (118 atoms): 1,139 s on 16 vCPUs (Intel Xeon)."]}